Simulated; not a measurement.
{"formula": "BaCO3", "space_group": "Pnma", "property": "relaxed structure and formation energy", "method": {"name": "r²SCAN", "program": "dft", "known_error": "On oxides and halides in our tests, it missed measured formation enthalpies by 0.07 eV per atom and volumes by 1% on average. Its competing phases and elements may have used one too. Put on one zero, their energies agreed within 0.13 meV per atom in nine of ten, but about one magnetic run in fifty ended in another state."}, "notes": ["A learned potential took the relaxation's first steps, and DFT finished it. No distortion of lower symmetry was looked for, except any that an order of spins or orbitals brings, so the crystal may be unstable against one.", "The hull is built from a list of measured and predicted phases of these elements, in the same method. Most of those were relaxed by a learned potential and then loosely by DFT, which in a few left the potential's cell as it was.", "A label such as O1 counts that element's sites, in the structure's order.", "The formation energy is relative to bcc Ba, graphite and O₂ molecules.", "The gap in r²SCAN is typically 20 to 30% too narrow, by our tests."], "values": {"formation_energy_eV_per_atom": -2.45, "energy_above_hull_meV_per_atom": 0, "cohesive_energy_eV_per_atom": 6.09, "band_gap_eV": 5.0, "gap_is_direct": true, "least_direct_gap_eV": 5.0, "density_g_per_cm3": 4.3, "volume_Å3_per_atom": 15.26, "magnetic_order": "none", "dimensions_of_bonding": 3, "is_polar": false, "nearest_neighbours_Å": {"C–O": 1.29, "Ba–O": 2.74}, "neighbours": {"Ba": "9 O at 2.74 to 2.87 Å", "C": "3 O at 1.29 Å", "O1": "1 C at 1.29 Å and 3 Ba (1 at 2.74 and 2 at 2.87 Å)", "O2": "1 C at 1.29 Å and 3 Ba (1 at 2.76, 1 at 2.82 and 1 at 2.84 Å)"}, "shortest_distances_of_other_pairs_Å": {"Ba–C": 3.21}, "lowest_mixture_of_other_formulas": [{"formula": "Ba2(CO2)(CO3)(C2O4)", "space_group": "P-1", "share_of_atoms": 0.75, "formation_energy_eV_per_atom": -1.961, "structure_is_from": "the Materials Project"}, {"formula": "BaO2", "space_group": "I4/mmm", "share_of_atoms": 0.15, "formation_energy_eV_per_atom": -2.087, "structure_is_from": "the Materials Project"}, {"formula": "BaO", "space_group": "Fm-3m", "share_of_atoms": 0.1, "formation_energy_eV_per_atom": -2.759, "structure_is_from": "the Materials Project"}], "energy_above_that_mixture_meV_per_atom": -391}, "measured": ["Measured at an unlisted temperature: a = 6.434 Å, b = 5.315 Å and c = 8.904 Å (Antao and Hassan, The Canadian Mineralogist, 2009; COD 9013804). The relaxed volume is 0.2% larger. In the measured cell, the relaxed fractional coordinates put every atom within 0.03 Å of its measured place.", "The measured enthalpy of formation is −2.514 eV per atom, at 298 K, taken here to be of the form with space group Pnma (quoted by Yagovitin et al., Membranes, 2022).", "The measured bulk modulus is 50.4 GPa, with a pressure derivative of 1.9, from a fitted equation of state (quoted by Vidal-Daza et al., Physics and Chemistry of Minerals, 2023).", "The measured heat capacity is 17.2 J/(K·mol of atoms), at 298 K, from a thermochemical table (quoted by the CRC Handbook of Chemistry and Physics, 2000).", "The measured standard entropy is 22.42 J/(K·mol of atoms), at 298 K, from a thermochemical table (quoted by the CRC Handbook of Chemistry and Physics, 2000).", "The measured mean linear thermal expansion is 23.2 × 10⁻⁶/K, from 298 to 1,067 K (quoted by Ye et al., American Mineralogist, 2012).", "The measured linear thermal expansion is 59.3 × 10⁻⁶/K, along a, from 298 to 1,067 K (quoted by Ye et al., American Mineralogist, 2012). Expansion usually quickens as a crystal warms, so a value that takes in higher temperatures tends to lie above the one at 300 K. In this crystal's measurements the axes have been renamed where needed, so that they should be the calculated cell's. The papers may name them otherwise.", "The measured linear thermal expansion is 6.3 × 10⁻⁶/K, along b, from 298 to 1,067 K (quoted by Ye et al., American Mineralogist, 2012). Expansion usually quickens as a crystal warms, so a value that takes in higher temperatures tends to lie above the one at 300 K. In this crystal's measurements the axes have been renamed where needed, so that they should be the calculated cell's. The papers may name them otherwise.", "The measured linear thermal expansion is 4.1 × 10⁻⁶/K, along c, from 298 to 1,067 K (quoted by Ye et al., American Mineralogist, 2012). Expansion usually quickens as a crystal warms, so a value that takes in higher temperatures tends to lie above the one at 300 K. In this crystal's measurements the axes have been renamed where needed, so that they should be the calculated cell's. The papers may name them otherwise.", "The measured thermal conductivity of the lattice is 2.3 W/(m K), at 308 K, by the disk method, on a polycrystal (Diment and Pratt, U.S. Geological Survey Open-File Report 88-690, 1988).", "The measured static permittivity is 8.53, at 291 K, by dielectric measurement at 200 kHz (quoted by Young and Frederikse, Journal of Physical and Chemical Reference Data, 1973).", "The measured refractive index is 1.529, for visible light polarised along a (quoted on the web site rruff.geo.arizona.edu). In this crystal's measurements the axes have been renamed where needed, so that they should be the calculated cell's. The papers may name them otherwise.", "The measured refractive index is 1.677, for visible light polarised along b (quoted on the web site rruff.geo.arizona.edu). In this crystal's measurements the axes have been renamed where needed, so that they should be the calculated cell's. The papers may name them otherwise.", "The measured refractive index is 1.676, for visible light polarised along c (quoted on the web site rruff.geo.arizona.edu). In this crystal's measurements the axes have been renamed where needed, so that they should be the calculated cell's. The papers may name them otherwise.", "The measured quadrupole coupling of its Ba atoms is 17.4 MHz, for ¹³⁷Ba, by nuclear magnetic resonance (quoted by Mahun et al., Molecules, 2021).", "The measured asymmetry of the field gradient of its Ba atoms is 0.33, by nuclear magnetic resonance (quoted by Mahun et al., Molecules, 2021).", "A measured enthalpy of formation is usually for about 298 K, and from the elements in their standard states. It includes zero-point motion and the heat that the compound and its elements take up from 0 K, which a calculated formation energy leaves out.", "Measured: density 4.3 g/cm³ (synthetic).", "Measured: density 4.28 g/cm³ (witherite, approximate value).", "Measured: density 4.308 g/cm³.", "Measured: formation enthalpy -1216.3 kJ/mol (witherite, 298 K).", "Measured: formation enthalpy -1213 kJ/mol (witherite).", "Measured: formation enthalpy -1218.8 kJ/mol (witherite, 298.15 K).", "Measured: volume 15.23 Å³/atom (298 K, diffraction).", "Measured: volume 15.19 Å³/atom (diffraction).", "Measured: volume 15.23 Å³/atom (diffraction)."], "structure": {"cell": {"a": 6.396, "b": 5.332, "c": 8.948}, "sites": [["Ba", "4c", 0.2458, 0.25, 0.0838], ["C", "4c", 0.0823, 0.25, 0.7441], ["O", "4c", 0.0892, 0.25, 0.6001], ["O", "8d", 0.0825, 0.0406, 0.8163]], "relaxed_in": "r²SCAN", "before_relaxation": {"source": "a measured one from the Crystallography Open Database", "space_group": "Pnma", "cell": {"a": 6.434, "b": 5.315, "c": 8.904}, "sites": [["Ba", "4c", 0.2456, 0.25, 0.0836], ["C", "4c", 0.0783, 0.25, 0.7444], ["O", "4c", 0.0894, 0.25, 0.5989], ["O", "8d", 0.082, 0.0399, 0.8168]]}}, "notes_on_the_results": {"notes": ["Through its 9 O, Ba shares edges with 6 Ba and 3 C, and corners with 6 Ba and 3 C. Through its 3 O, C shares edges with 3 Ba, and corners with 3 Ba.", "Another structure of this formula, one from the Materials Project in space group P2_1/m, lies 15 meV per atom above the crystal.", "The relaxed crystal is itself among the listed phases, one from the Materials Project, and the Materials Project or the COD lists a sample in its space group.", "No moments survive from a start with parallel spins.", "The band gap is direct, at Γ."]}, "run_times": {"relaxation_and_ground_state": ["r²SCAN single point, 2 runs (20 atoms): 14 s (36 k-points, spin-polarised) and 17 s (120 k-points) on 4 vCPUs (AMD EPYC).", "r²SCAN relaxation (20 atoms, 36 k-points, 6 steps): 8 s on 16 vCPUs (AMD EPYC).", "r²SCAN single point with band energies (20 atoms, 36 k-points, bands at 72 k-points): 9 s on 16 vCPUs (AMD EPYC).", "r²SCAN single point with band energies (20 atoms, 36 k-points, bands at 4 k-points): 8 s on 4 vCPUs (AMD EPYC).", "Together these used 7.1 vCPU-minutes."]}}